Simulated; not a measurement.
{"formula": "Sc6Pd2S", "space_group": "P2_1/c", "property": "orbital make-up of the electronic states", "method": {"name": "r²SCAN, with Löwdin's projections of the states", "program": "our DFT code", "known_error": "In our tests on 61 crystals, our DFT code and VASP agreed within 0.05 eV on a centre and 1 point on a share nine times in ten, but another choice of orbitals often changes a share by 10 to 60% of itself, and typically moves a centre by 0.1 eV, or by 0.3 for an early metal's d and 0.7 for a metal's p."}, "notes": ["Our DFT code projects the states on free atoms' orbitals, made orthogonal by Löwdin's method, and our own script averages over energy, so counts and shares are approximate.", "A shell's centre is the mean energy of the middle 80% of its filled states, over all its element's atoms, and its marks are the means around their 10% and 90% points. Its count includes its share of the bonds, so a formally empty shell has one too.", "Energies are from the Fermi level, and states are counted down to −12 eV, or −17 for Sc 3d and S 3p. A shell may have gaps between its marks, so its centre is a mean and needn't be a level. Weight in a distant band can pull a mark far out, and the centre too.", "Densities of states are of both spins, and are converged to about 5%, except beside narrow peaks and in dips. Those at the Fermi level are averaged over about 0.1 eV, so beside a steep edge they take in its tail.", "The rest of the states lies in shells that aren't named, such as most elements' outer s, or in no orbital, as between the atoms. Most metals' empty p shells aren't projected on, so their neighbours' counts and shares take in part of that weight.", "The d shell of Sc is wide enough to take in part of the neighbours' states, so its weight in the filled states and at the Fermi level can be too high."], "caution": "The crystal's structure or ground state is in some doubt; see the notes after the results.", "structure": {"cell": {"a": 6.065, "b": 6.727, "c": 10.994, "beta": 121.92}, "sites": [["Sc", "4e", 0.1201, 0.0371, 0.2571], ["Sc", "4e", 0.2416, 0.6706, 0.061], ["Sc", "4e", 0.4029, 0.19, 0.0646], ["Pd", "4e", 0.3095, 0.1052, 0.7558], ["S", "2a", 0, 0, 0]], "relaxed_in": "r²SCAN", "starting_structure": "a calculated one from the Alexandria database"}, "values": {"filled_shells": {"Sc 3d": {"electrons_per_atom": 1.8, "centre_eV": -1.53, "lower_mark_eV": -4.7, "upper_mark_eV": -0.2}, "Pd 4d": {"electrons_per_atom": 9.2, "centre_eV": -3.68, "lower_mark_eV": -4.0, "upper_mark_eV": -3.3}, "S 3p": {"electrons_per_atom": 4.7, "centre_eV": -5.38, "lower_mark_eV": -5.9, "upper_mark_eV": -3.0}}, "states_at_the_fermi_level_per_eV_per_atom": 0.94, "mean_states_per_eV_per_atom_in_ranges_from_the_fermi_level": {"−1.5 to 0 eV": 0.73, "−0.3 to 0 eV": 0.95, "0 to 0.3 eV": 0.88, "0 to 1.5 eV": 1.06}, "shares_at_the_fermi_level_percent": {"Sc 3d": 77, "Pd 4d": 3, "the rest": 19}, "states_at_the_fermi_level_per_eV_per_atom_of_its_element": {"Sc 3d": 1.09, "Pd 4d": 0.14, "S 3p": 0.04}}, "ground_state": {"method": "r²SCAN", "program": "our DFT code", "energy_above_hull_meV_per_atom": 77, "magnetic_order": "ferromagnetic", "kind_of_order_is_decided_in_this_method": false}, "notes_on_the_results": {"notes": ["Within 1.5 eV of the Fermi level the density of states, per eV and atom and averaged over about 0.1 eV, is highest (1.41) at +1.25 eV. Within 1.5 eV of the Fermi level it is lowest (0.37) at the lower end of that range.", "The remaining notes are on the crystal's structure and ground state.", "The magnetic order is undecided, since the lowest states are too close to rank with confidence. DFT often gives a metal weak moments that the real one lacks, so this one's may not be real."]}, "run_times": {"this_property": ["Our DFT code, r²SCAN single point with density of states (18 atoms, 144 k-points, 770-point k-mesh for the density of states, spin-polarised): 5.8 min on 16 vCPUs (Intel Xeon)."]}}